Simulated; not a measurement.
{"property": "capture of carriers at a defect's level", "host": "Hf₀.₅Zr₀.₅O₂ in hafnia's polar orthorhombic form, with Hf and Zr in alternate (001) planes", "formula": "HfZrO4", "space_group": "Pc", "defect": "F on a site of O next to a vacancy of Zr", "symbol": "F_O–v_Zr", "level": "(0/-1)", "lies_on": "site 2 of O's 4 kinds (2 Hf and 1 Zr at a mean 2.11 Å in the crystal)", "series": ["Capture at the levels of F_O–v_Zr in Hf₀.₅Zr₀.₅O₂ in hafnia's polar orthorhombic form, with Hf and Zr in alternate (001) planes", "Capture at the (0/-1) level of F_O in Hf₀.₅Zr₀.₅O₂ in hafnia's polar orthorhombic form, with Hf and Zr in alternate (001) planes, alone and with a neighbouring defect", "Capture at the (0/-1) level of v_Zr in Hf₀.₅Zr₀.₅O₂ in hafnia's polar orthorhombic form, with Hf and Zr in alternate (001) planes, alone and with a neighbouring defect"], "method": "Every value is calculated by DFT, and not measured, in our plane-wave PAW DFT code. Each is under its method's name: the screened hybrid HSE06; DD-r²SCAN, which is r²SCAN with a share of 1/ε∞ = 0.205 of unscreened exact exchange; the middle-range hybrid HISS; or plain r²SCAN, whose gap is too narrow. The cell has 144 sites, on r²SCAN's lattice, with one mean-value k-point and smooth cutoffs centred on 510 eV (HSE06 and HISS) and 570 eV (DD-r²SCAN and r²SCAN). Each charge's start came from a search of many sites, shapes and spins in r²SCAN and HSE06, on an earlier build. HSE06 relaxed those starts. To find two states that a downhill path joins, one charge's structure is then given the other charge and relaxed. Each method relaxed both states at those spins, and followed each along the line through the minima, with closed shells kept unpolarised. Lower electronic states were searched for at both minima's structures, and not at the other points. The points take a looser SCF tolerance than the default, which moved a test's energy by under 0.2 meV. Where the carrier leaves its orbital on the defect, the difference of the two curves is extended as a straight line. Levels have Kumagai and Oba's correction (Phys. Rev. B 89, 195205), and count from that method's own band edges. The ions beyond the cell are added, as a second vibration that a point charge displaces, to the relaxation energies, Huang–Rhys factors, light, barriers and cross-sections. Cross-sections follow Alkauskas, Yan and Van de Walle (Phys. Rev. B 90, 075202), on each method's anharmonic curves. All take HSE06's electron–phonon coupling with the bands within 26 meV of the edge, uncorrected for the cell's charge, and a point charge's Sommerfeld factor at HSE06's harmonic mean mass. That analysis is by our own code. There is no spin–orbit coupling, dispersion term, vibrational entropy or narrowing of the gap by vibrations.", "lab_check": {"result": "This kind missed most of the marks that were set before it was compared with measurements. Only its levels passed. The figures are HSE06's, mostly for Si, Ge and GaN, and no gate oxide or silicon nitride was checked.", "levels": "Passed in HSE06 and DD-r²SCAN, and missed in the other two. 55 of 57 were found, and missed by 0.13 eV on average (10% of the gap), and by up to 0.67. DD-r²SCAN's missed by 0.13, HISS's by 0.18 and r²SCAN's by 0.28. Differences within a host missed by 0.14 eV, which is 90% of their mean size, though those over 0.2 eV had the right sign in 93% of pairs. The only three in oxides (Ga₂O₃ and ZnO) were all about 0.4 eV too shallow (34 to 71% of their depth). HSE06's gaps of GaN and AlN are 8% too narrow, and the other hybrids' 5 to 16% too wide. Oxides' gaps may be further off.", "relaxation_energies": "Missed. 20 were too large by 0.17 eV on average (53% of the measured mean), as an offset and not a factor, and the other hybrids' were larger still. In GaN about 0.07 eV of that comes from how the measured ones are defined. Changes within a host were good to 28%, and those over 0.1 eV had the right sign in 96% of pairs. Ten phonon energies were 37% too low, largely as they leave out the ions beyond the cell.", "light": "Missed. All 16 energies were too low, by 0.45 eV on average (17%; DD-r²SCAN's missed by 12% and HISS's by 11%) and by up to 1.3 in ZnO, though changes over 0.2 eV within a host all had the right sign. Ten widths in GaN were within 11% on average, but their order was unreliable.", "cross_sections": "Missed badly. 30 of 44 got a value. The 16 that release under three times their relaxation energy were off by a median factor of 10, and by up to 10⁵. The other 14 were off by a median factor of about 6,000, and by up to 10¹⁰ or more, nearly all too low, as were all 7 at attractive centres.", "barriers": "Missed. The cross-sections' own had a value for only 11, which missed by 0.02 eV on average, or as much as their size. Of the 16 classical barriers on the curves, 8 were under 0.1 eV, and the rest were 0.12 to 2.3 eV. So a high barrier or a small cross-section here doesn't show that the real capture is slow."}, "known_error": "A random sample, of 69 levels of 25 defects, was repeated in HSE06 in a cell about twice as large, at one k-point. In gaps over 2 eV the levels moved by 0.3% of the gap on average, the relaxation energies by 1.5% of their mean and the barriers by 5% of theirs. In narrower gaps those were 1.3%, 7% and 27%, the last mostly in a few cases. Cross-sections typically moved under twofold, but at worst by over 10⁵ (in Ge). By the later, fuller set of those repeats, about one in nine distances between the minima, and one in seven Huang–Rhys factors, moved by 10% or more. Searching 26 crossings in all coordinates changed their barriers by about 20% of their mean, and lowered 5 by over 0.1 eV. In a small cell, VASP's HSE06 repeated 172 sums of the two relaxation energies to 0.3% of their mean in the wider gaps, and to 0.5% in the narrower. In one more it ended in another electronic state, and was 55% higher. A barrier that rests on an extended curve is rough. Searching 61 defects again, with three times the random moves, found a lower state at 7 of their 183 stable charges (4%).", "definitions": "Q is the mass-weighted distance along the straight line from the higher charge's minimum (x = 0) to the lower's (x = 1). A charge's relaxation energy is its energy at the other's structure above its own minimum. Its phonon energy is from the cell's curvature along Q about that minimum, and its Huang–Rhys factor counts the phonons in its relaxation. A barrier on the curves is the least classical energy at which the two states meet, with the carrier at its band's edge. Tunnelling or a crossing off the line can make a real activation energy far lower, and a repulsive centre's field adds to it. Marcus's is (released − λ)²/4λ, for the mean relaxation energy λ, where the two are within twofold. A capture is inverted if it releases more than the final charge's relaxation energy. Light's energies are vertical ones, between the level and that band's edge. They're given where they lie in the gap and both charges keep the carrier on the defect, and don't show that it glows. A width is at half height, for a Gaussian. It takes one vibration along the line for all those in the cell, and so is narrower than they would give wherever soft and stiff ones both take part. A cross-section is for direct capture by many phonons alone, into one final structure, and is the coefficient over √(3kT/m), with the density-of-states mass. It leaves out capture through excited or hydrogen-like states, other vibrations, Auger capture and light, so a real one can be far larger. The carrier is taken to be in its band, though many oxides trap holes by themselves. A host's atom between the sites, with an empty site beside it, has sometimes just swung aside by about 1 Å, with its bonds whole. A small v is a vacancy.", "notes_with_values_in_HSE06_unless_they_name_another_method": ["In this host HSE06 traps a hole with no defect, about 0.35 eV from its band's edge. So a defect binds one only by as much as its level is deeper than that."], "band_gap_eV": {"HSE06": 5.62, "DD-r²SCAN": 6.33, "HISS": 6.49, "r²SCAN": 4.47}, "level_above_valence_band_eV": {"HSE06": 1.71, "DD-r²SCAN": 2.04, "HISS": 2.22, "r²SCAN": 0.93}, "distance_between_the_minima_u½Å": {"HSE06": 2.8, "DD-r²SCAN": 2.81, "HISS": 2.77, "r²SCAN": 2.7}, "longest_move_of_an_atom_Å": {"HSE06": 0.26, "DD-r²SCAN": 0.26, "HISS": 0.25, "r²SCAN": 0.25}, "part_of_each_relaxation_energy_from_ions_beyond_the_cell_eV": 0.29, "states": [{"charge": 0, "net_spin_μB": 1, "structure_in_HSE06": "One O lies between the sites, with 1 O at 1.31 Å and 1 Hf at 2.39 Å. One F lies on a 3-fold site of O, with 2 Hf at 2.06 to 2.13 Å and 3 O at 2.60 to 2.67 Å. A 7-fold site of Zr is empty, 1.60 Å from the O and 2.42 Å from the F. A 3-fold site of O is empty, 1.08 Å from the O and 3.24 Å from the F. The two empty sites are 2.03 Å apart. Those two atoms are 2.85 Å apart.", "relaxation_is_a_rough_one_from_an_extended_curve_in": "r²SCAN", "relaxation_energy_eV": {"HSE06": 1.5, "DD-r²SCAN": 1.55, "HISS": 1.66, "r²SCAN": 1.1}, "phonon_energy_meV": {"HSE06": 37, "DD-r²SCAN": 37, "HISS": 39, "r²SCAN": 35}, "Huang_Rhys_factor": {"HSE06": 36.0, "DD-r²SCAN": 37.0, "HISS": 39.0, "r²SCAN": 27.0}}, {"charge": -1, "net_spin_μB": 0, "structure_in_HSE06": "One F lies on a 3-fold site of O, with 2 Hf at 2.06 to 2.14 Å and 3 O at 2.61 to 2.66 Å. A 7-fold site of Zr is empty, 2.41 Å from the F. Of the host's other atoms, these have drawn together: O–O from 2.73 to 1.45 Å. Of the host's other atoms, these have drawn apart: Zr–O from 2.16 to 3.25 Å.", "relaxation_energy_eV": {"HSE06": 1.6, "DD-r²SCAN": 1.64, "HISS": 1.71, "r²SCAN": 1.45}, "phonon_energy_meV": {"HSE06": 39, "DD-r²SCAN": 40, "HISS": 41, "r²SCAN": 38}, "Huang_Rhys_factor": {"HSE06": 37.0, "DD-r²SCAN": 37.0, "HISS": 38.0, "r²SCAN": 34.0}}], "electron_capture": {"reaction": "F_O–v_Zr(0) + e⁻ → F_O–v_Zr(-1)", "centre": "neutral", "energy_released_eV": {"HSE06": 3.91, "DD-r²SCAN": 4.29, "HISS": 4.27, "r²SCAN": 3.54}, "Marcus's_barrier_eV": {"HSE06": 0.9, "DD-r²SCAN": 1.14, "HISS": 1.0, "r²SCAN": 1.0}, "emitted_light_eV": {"HSE06": 2.31, "DD-r²SCAN": 2.65, "HISS": 2.57, "r²SCAN": 2.09}, "its_width_at_0_K_eV": {"HSE06": 0.62, "DD-r²SCAN": 0.63, "HISS": 0.65, "r²SCAN": 0.6}, "absorbed_light_that_frees_the_carrier_eV": {"HSE06": 5.41, "DD-r²SCAN": 5.84, "HISS": 5.93}, "direct_multiphonon_cross_section_at_300_K_cm²": {"HSE06": 2.2e-24, "DD-r²SCAN": "under 1e-24", "HISS": "under 1e-24", "r²SCAN": 2.7e-23}, "in_HSE06": {"coupling_eV_per_u½Å": 0.015, "coupling_taken_at": "F_O–v_Zr(-1)", "Sommerfeld_factor_at_300_K": 1.0, "coefficient_at_300_K_cm³_per_s": 1.9e-17, "cross_section_cm²": {"150 K": "under 1e-24", "450 K": 6.8e-23}, "its_activation_energy_near_300_K_eV": 0.19}}, "hole_capture": {"reaction": "F_O–v_Zr(-1) + h⁺ → F_O–v_Zr(0)", "centre": "attractive", "energy_released_eV": {"HSE06": 1.71, "DD-r²SCAN": 2.04, "HISS": 2.22, "r²SCAN": 0.93}, "barrier_rests_on_an_extended_curve_in": "HSE06, DD-r²SCAN, HISS and r²SCAN", "barrier_on_the_curves_eV": {"HSE06": 0.01, "DD-r²SCAN": 0.05, "HISS": 0.06, "r²SCAN": 0.01}, "Marcus's_barrier_eV": {"HSE06": 0.0, "DD-r²SCAN": 0.03, "HISS": 0.04, "r²SCAN": 0.02}, "emitted_light_eV": {"HSE06": 0.2, "DD-r²SCAN": 0.49, "HISS": 0.56}, "absorbed_light_that_frees_the_carrier_eV": {"HSE06": 3.31, "DD-r²SCAN": 3.68, "HISS": 3.93, "r²SCAN": 2.38}, "doubts_on_the_cross_section": "A value over 1.7e-14 cm² passes what s-wave scattering allows at 300 K, so it only shows that the capture is very fast.", "direct_multiphonon_cross_section_at_300_K_cm²": {"HSE06": 2e-13, "DD-r²SCAN": 7e-14, "HISS": 5.5e-14, "r²SCAN": 1.9e-13}, "its_range_among_the_hybrids_in_decades": 0.6, "in_HSE06": {"coupling_eV_per_u½Å": 0.034, "coupling_taken_at": "F_O–v_Zr(0)", "Sommerfeld_factor_at_300_K": 9.0, "coefficient_at_300_K_cm³_per_s": 1.5e-06, "cross_section_cm²": {"150 K": 4.1e-13, "450 K": 1.3e-13}, "its_activation_energy_near_300_K_eV": -0.03}}, "agreement_between_methods": {"the_level_lies": {"in the gap's lower half": "HSE06, DD-r²SCAN, HISS and r²SCAN"}, "the_lower_barrier_on_the_curves_is": {"the hole's": "HSE06, DD-r²SCAN, HISS and r²SCAN"}, "the_electron's_capture_is": {"inverted": "HSE06, DD-r²SCAN, HISS and r²SCAN"}, "the_hole's_capture_is": {"inverted": "HSE06, DD-r²SCAN and HISS", "not inverted": "r²SCAN"}, "range_of_λ_among_the_hybrids_as_percent_of_its_mean": 8}, "atoms_in_HSE06": {"orbital_that_takes_the_carrier": "By Löwdin's projections at x = 0.5 and one k-point, which can make like atoms differ, it has 57% on O1 (mostly p) and 27% on O2 (mostly p), and 1% on the half of the atoms that is furthest from the defect.", "bonds_and_near_distances_that_change_most_Å_from_0_to_-1": ["Hf3–O1 2.389 → 2.112", "O2–Hf3 3.050 → 2.774", "O5–O2 3.266 → 3.517", "O2–O4 4.183 → 4.412", "O2–F1 2.967 → 3.179", "Hf4–O2 2.389 → 2.223", "Zr2–O2 2.283 → 2.131", "O2–O1 1.307 → 1.450", "Zr3–O10 3.140 → 3.012"], "shortest_distances_between_a_vacancy's_neighbours_Å": ["O–O 1.31 → 1.45 (2.73 in the perfect crystal)", "O–F 2.65 → 2.65 (2.54 in the perfect crystal)", "O–O 2.68 → 2.79 (2.53 in the perfect crystal)", "O–O 2.73 → 2.75 (2.56 in the perfect crystal)", "O–O 2.80 → 2.79 (2.56 in the perfect crystal)", "O–O 2.85 → 2.86 (2.66 in the perfect crystal)"], "columns": "atom | place at x = 0, in Å from the defect's middle | move to x = 1, in Å | moments at x = 0 and 1, in μB | Bader charges likewise", "nearest_atoms": ["O1 | -0.21 -0.39 -0.86 | 0.11 -0.01 -0.18 | 0.57 0.00 | -0.29 -0.65", "F1 | -0.59 0.01 1.94 | 0.00 0.01 -0.01 | 0.00 0.00 | -0.79 -0.79", "O2 | -1.47 -0.04 -0.90 | -0.06 -0.14 -0.21 | 0.34 0.00 | -0.52 -0.80", "Hf1 | 0.36 -1.75 2.42 | 0.00 0.01 0.00 | 0.00 0.00 | 2.80 2.80", "Hf2 | -2.36 1.12 2.40 | 0.00 0.00 0.00 | 0.00 0.00 | 2.79 2.78", "O3 | 1.54 -2.68 -1.41 | 0.03 -0.06 0.01 | 0.00 0.00 | -1.40 -1.40", "Hf3 | 0.23 -1.66 -2.84 | -0.05 0.05 0.08 | 0.01 0.00 | 2.76 2.76", "Zr1 | 2.76 -1.66 -0.05 | -0.03 0.00 -0.01 | 0.00 0.00 | 2.71 2.71", "O5 | -1.34 2.45 1.21 | 0.00 0.01 0.00 | 0.00 0.00 | -1.33 -1.33", "O6 | -1.25 2.54 -1.58 | 0.01 0.02 0.01 | 0.01 0.00 | -1.34 -1.34", "O8 | -1.10 -2.65 -1.46 | 0.01 -0.11 0.00 | 0.02 0.00 | -1.38 -1.38", "O9 | -1.83 0.06 4.23 | 0.00 0.00 -0.01 | 0.00 0.00 | -1.36 -1.36", "O10 | -0.64 0.04 -3.50 | -0.04 -0.03 -0.12 | 0.00 0.00 | -1.36 -1.36", "Zr2 | -2.73 -1.77 -0.10 | 0.07 0.05 -0.05 | 0.02 0.00 | 2.72 2.73", "Hf4 | -2.30 1.16 -2.79 | 0.04 -0.03 0.05 | 0.00 0.00 | 2.77 2.78", "Zr3 | -2.65 -1.62 -5.25 | 0.01 0.01 0.01 | 0.00 0.00 | 2.74 2.74"]}, "curves_in_HSE06": {"columns": "x | Q in u½Å | the cell's energy in eV above its own minimum, of F_O–v_Zr(0) | of F_O–v_Zr(-1). Brackets mark a point that the curve leaves out, as one charge's electrons are changing their state there or before it, and a dash one that wasn't obtained.", "points": ["-1.45 | -4.06 | 2.585 | 6.764", "-1.06 | -2.95 | 1.393 | 5.009", "-0.69 | -1.92 | 0.597 | 3.515", "-0.33 | -0.93 | 0.140 | 2.266", "0.00 | 0.00 | 0.000 | 1.317", "0.25 | 0.70 | 0.080 | 0.758", "0.50 | 1.40 | 0.317 | 0.345", "0.75 | 2.10 | 0.706 | 0.088", "1.00 | 2.80 | 1.215 | 0.000", "1.63 | 4.55 | – | 0.614", "1.94 | 5.41 | – | 1.415", "2.25 | 6.29 | – | 2.614"]}, "host_crystal": {"primitive_cell_Å": ["0.0000 5.0511 0.0000", "-0.0077 0.0000 5.0781", "5.2654 0.0000 -0.0080"], "supercell_matrix": [[-2, 1, -1], [1, -2, -1], [-1, -2, 1]], "nearest_image_Å": 12.5, "means_over_directions_in_r²SCAN": {"optical_permittivity": 4.88, "static_permittivity": 23.6, "mean_longitudinal_optical_phonon_meV": 83}, "masses_of_one_band_and_valley_in_HSE06": {"electron": {"density_of_states": 1.8, "harmonic_mean": 1.8}, "hole": {"density_of_states": 2.5, "harmonic_mean": 1.7}}}, "run_times": ["HSE06 relaxation and search for lower electronic states in our DFT code, 3 runs (143 atoms): 27 to 33 s each on one H100.", "HSE06 in our DFT code: both charges' relaxations, the points of both curves, and the searches for lower electronic states (143 atoms): 225 s on one H100.", "HSE06 relaxation of the perfect supercell, and band edges in the primitive cell, in our DFT code (144 atoms): 24 s on one H200.", "HSE06 electron–phonon couplings with the band edges in our DFT code (143 atoms): 165 s on one H100.", "DD-r²SCAN in our DFT code: both charges' relaxations, the points of both curves, and the searches for lower electronic states (143 atoms): 346 s on one H100.", "DD-r²SCAN relaxation of the perfect supercell, and band edges in the primitive cell, in our DFT code (144 atoms): 31 s on one H200.", "HISS in our DFT code: both charges' relaxations, the points of both curves, and the searches for lower electronic states (143 atoms): 370 s on one H100.", "HISS relaxation of the perfect supercell, and band edges in the primitive cell, in our DFT code (144 atoms): 34 s on one H200.", "r²SCAN in our DFT code: both charges' relaxations, the points of both curves, and the searches for lower electronic states (143 atoms): 1,159 s on 32 vCPUs (AMD EPYC 9755).", "r²SCAN relaxation of the perfect supercell, and band edges in the primitive cell, in our DFT code (144 atoms): 30 s on 32 vCPUs (AMD EPYC)."]}